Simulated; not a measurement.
{"formula": "K2EuGeSe5", "space_group": "P2_1/c", "property": "relaxed structure and ground state", "method": {"name": "PBE0", "program": "our DFT code", "in_general": "The crystal is relaxed with density functional theory in our DFT code, a plane-wave PAW code, using PBE0, a hybrid functional with a quarter of exact exchange, with spin. DFT starts from a learned potential's guess (PET-MAD or PET-OMat) where that lies near the starting structure, and from the starting structure too where the guess goes far. A few collinear magnetic orders are tried wherever a moment survives, and the relaxation keeps the starting symmetry unless such an order lowers it. All this is at 0 K, for perfectly ordered crystals, without zero-point energy, spin–orbit coupling, a Hubbard U or long-range dispersion forces. Here r²SCAN relaxes each crystal first and searches its magnetic orders. PBE0 then relaxes it again on a coarser k-mesh, and its energy is corrected to the usual mesh by the change that r²SCAN shows between the two. In HSE06, where we tested it, that leaves an error of about 2 meV per atom in an insulator, and up to 20 in a metal. Where both functionals give a crystal no moments and a gap of over 0.15 eV, and r²SCAN shows that the coarser mesh displaces its structure, that is corrected in the same way.", "caveats": ["With divalent europium a hybrid's gap can depend on the code. In HSE06, on the same structures of 18 such crystals, VASP's gap was 6 to about 75% narrower than that of our DFT code, with a median of 13%. The difference was mostly about 0.2 eV, so it matters most in narrow gaps. Our DFT code is probably nearer to HSE06's own result, since its all-electron and PAW gaps agreed within 3% in three such crystals, though no independent code has confirmed that."]}, "notes": ["Eu's 4f electrons are in the valence. Functionals often place such levels poorly, and we haven't tested PBE0 on them."], "structure": {"cell": {"a": 11.863, "b": 10.115, "c": 8.99, "beta": 91.13}, "sites": [["K", "4e", 0.0447, 0.2034, 0.031], ["K", "4e", 0.2028, 0.5489, 0.8761], ["Eu", "4e", 0.4813, 0.2242, 0.1134], ["Ge", "4e", 0.2543, 0.022, 0.7948], ["Se", "4e", 0.0717, 0.5114, 0.1963], ["Se", "4e", 0.252, 0.6347, 0.4968], ["Se", "4e", 0.2866, 0.2394, 0.8719], ["Se", "4e", 0.4048, 0.5297, 0.1387], ["Se", "4e", 0.4103, 0.5705, 0.6573]], "relaxed_in": "PBE0", "starting_structure": "a measured one from the Crystallography Open Database", "before_relaxation": {"space_group": "P2_1/c", "cell": {"a": 11.806, "b": 9.963, "c": 8.946, "beta": 91.19}, "sites": [["K", "4e", 0.0559, 0.1995, 0.0395], ["K", "4e", 0.1978, 0.5559, 0.8743], ["Eu", "4e", 0.4837, 0.2306, 0.1053], ["Ge", "4e", 0.253, 0.0207, 0.7908], ["Se", "4e", 0.0697, 0.5143, 0.1945], ["Se", "4e", 0.2468, 0.6306, 0.5004], ["Se", "4e", 0.2878, 0.2446, 0.8572], ["Se", "4e", 0.4037, 0.5381, 0.1352], ["Se", "4e", 0.4079, 0.566, 0.6589]]}}, "values": {"volume_Å3_per_atom": 29.96, "density_g_per_cm3": 4.3, "formation_energy_eV_per_atom": -1.155, "band_gap_eV": 2.58, "least_direct_gap_eV": 2.59, "magnetic_order": "ferromagnetic", "net_spin_moment_μB_per_formula_unit": 7.0, "largest_atomic_spin_moment_μB": 6.93}, "measured": ["Measured at 167 K: a = 11.806 Å, b = 9.963 Å, c = 8.946 Å and β = 91.19° (Evenson and Dorhout, Inorganic Chemistry, 2001; COD 4319633). The relaxed volume is 2.5% larger. In the measured cell, the relaxed fractional coordinates put every atom within 0.16 Å of its measured place."], "notes_on_the_results": {"notes": ["Relaxed K₂EuGeSe₅: space group P2_1/c, 36 atoms in the primitive cell, 29.96 Å³ per atom, 4.30 g/cm³", "Neighbours: K1 has 6 Se at 3.25 to 3.78 Å and 1 Ge at 3.78 Å [2 more Se at 4.20 to 4.23 Å]. K2 has 7 Se at 3.19 to 3.58 Å. Eu has 9 Se at 3.12 to 3.64 Å. Ge has 4 Se (1 at 2.34, 2 at 2.35 and 1 at 2.41 Å) [GeSe₄ tetrahedron, angles 100 to 117°]. Se1 has 1 Ge at 2.35 Å and 6 K at 3.32 to 3.78 Å. Se2 has 1 Ge at 2.41 Å, 1 Se at 2.43 Å (Ge–Se–Se 105°), 3 K (1 at 3.43, 1 at 3.58 and 1 at 3.59 Å) and 1 Eu at 3.45 Å. Se3 has 1 Ge at 2.34 Å, 2 Eu at 3.14 and 3.33 Å and 2 K at 3.25 and 3.28 Å. Se4 has 1 Ge at 2.35 Å, 3 Eu (1 at 3.23, 1 at 3.25 and 1 at 3.64 Å) and 1 K at 3.34 Å. Se5 has 1 Se at 2.43 Å, 3 Eu (1 at 3.12 and 2 at 3.18 Å) and 1 K at 3.19 Å. The shortest K–K distance is 3.96 Å.", "DFT ends in this structure both from the starting structure and from a learned potential's guess. Those two relaxations were in r²SCAN, from whose result PBE0 went on.", "Formation energy: −1.155 eV per atom, from bcc K (space group Im-3m), distorted bcc Eu (space group Cmme, antiferromagnetic in the lowest state that our search found in PBE0), Ge (space group Fd-3m) and trigonal Se (space group P3_121).", "Magnetism: ferromagnetic, with a net moment of 7.00 μB per formula unit (μ₀M = 0.303 T). The moments within atomic spheres, whose radii are about 0.4 of each atom's shortest bond and so grow with it, are Eu 6.93 μB. This order is the lowest that a search in r²SCAN found from 13 collinear starts. PBE0 didn't give both parallel and opposed spins in states that can be compared, so no energy between orders is given. In r²SCAN itself, the best order with opposed spins lies within 0.1 meV per Eu of parallel spins.", "r²SCAN had relaxed the crystal to 29.21 Å³ per atom.", "Band gap (PBE0): 2.58 eV, indirect, from the zone-boundary point k = (0.5, 0.5, 0) to a point near k = (0.18, 0, 0.27). Both edges belong to the majority spin. The least direct gap within one spin is 2.59 eV, at a point near k = (0.18, 0, 0.27). On this structure r²SCAN's gap is 0.34 eV, and direct. Here k is in the reciprocal axes of the conventional cell."]}, "run_times": {"this_calculation": ["The learned potential PET-OMat, first guess at the structure, which DFT may not use (36 atoms): 11 s on 4 vCPUs (Intel Xeon).", "Our DFT code, r²SCAN single point, 25 runs (spin-polarised): from 14 s (36 atoms, 12 k-points, light settings) to 3.8 min (72 atoms, 24 k-points) on 16 vCPUs, summing to 27 min.", "Our DFT code, r²SCAN single point (36 atoms, 2 k-points, spin-polarised): 27 s on 4 vCPUs (AMD EPYC).", "Our DFT code, r²SCAN relaxation, 2 runs (36 atoms, spin-polarised): 83 s (12 k-points, 9 steps) and 3.1 min (24 k-points, 10 steps) on 16 vCPUs.", "Our DFT code, PBE0 single point (36 atoms, 2 k-points, spin-polarised): 70 s on 16 vCPUs (Intel Xeon).", "Our DFT code, PBE0 single point (36 atoms, 4 k-points, spin-polarised): 40 s on 32 vCPUs (AMD EPYC).", "Our DFT code, PBEsol+U single point (36 atoms, 4 k-points, spin-polarised): 95 s on 4 vCPUs (Intel Xeon).", "Our DFT code, PBE0 single point (36 atoms, 2 k-points, spin-polarised): 15 min on 16 vCPUs (Intel Xeon).", "Our DFT code, PBE0 relaxation (36 atoms, 2 k-points, spin-polarised, 11 steps): 7.3 min on 16 vCPUs (AMD EPYC).", "Our DFT code, r²SCAN single point with band energies, 3 runs (36 atoms, 40 k-points, spin-polarised): from 2.1 min (bands at 30 k-points) to 2.8 min (bands at 10 k-points) on 16 vCPUs, summing to 7.2 min.", "Our DFT code, PBE0 single point with band energies (36 atoms, 4 k-points, bands at 1 k-point, spin-polarised): 2.5 min on 32 vCPUs (Intel Xeon).", "Together these used 18 vCPU-hours."]}}